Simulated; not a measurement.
{"formula": "Na4Y3ScO8", "space_group": "R-3m", "property": "refractive index and optical absorption", "method": {"name": "r²SCAN by independent particles, moved to HSE06's gap, without excitons, local fields, phonons or spin–orbit coupling", "program": "dft", "known_error": "In our tests on 54 crystals with direct gaps over 1.2 eV, it missed the refractive index measured below the gap by 3% on average, while Abbe numbers were about a quarter too high, and absorption near the edge was often only half the measured."}, "notes": ["The remaining notes are on the crystal's structure and ground state.", "The gap in r²SCAN is typically 20 to 30% too narrow, by our tests."], "structure": {"cell": {"a": 6.687, "c": 16.42}, "sites": [["Na", "3a", 0, 0, 0], ["Na", "9e", 0.5, 0, 0], ["Y", "9d", 0.5, 0, 0.5], ["Sc", "3b", 0, 0, 0.5], ["O", "6c", 0, 0, 0.2381], ["O", "18h", 0.1602, 0.8398, 0.5698]], "relaxed_in": "r²SCAN", "starting_structure": "a calculated one from the Alexandria database"}, "values": {"refractive_index_at_long_wavelengths": 1.81, "electronic_permittivity": 3.27, "refractive_index_at_589_nm": 1.84, "refractive_index_at_589_nm_by_polarisation": {"across c": 1.87, "along c": 1.77}, "birefringence_at_long_wavelengths": 0.091, "birefringence_at_589_nm": 0.097, "abbe_number": 42, "onset_of_direct_absorption_at_1_per_μm_eV": 6.21, "onset_above_band_gap_eV": 0.33, "onset_of_direct_absorption_at_10_per_μm_eV": 6.4, "direct_absorption_at_589_nm_per_μm": 0, "efficiency_of_an_ideal_solar_cell_0.5_μm_thick_by_direct_absorption_percent": 0.0}, "ground_state": {"method": "r²SCAN", "program": "dft", "energy_above_hull_meV_per_atom": 26, "magnetic_order": "none"}, "notes_on_the_results": {"notes": ["Every transition is moved up by 1.11 eV, which makes the least direct gap 5.87 eV, as in HSE06. That is also its band gap. The calculated cell is nearly 4 copies of a smaller one, whose bands it folds together, so the least direct gap here may be an indirect gap of that smaller cell.", "The transition across r²SCAN's least direct gap, at Γ in this cell's folded zone, is weak: its Kane energy 2|p|²/m is 0.14 eV, as a mean over polarisations (0.21 across c and 0.00 along c). That is summed over the 2 transitions within about 0.03 eV of the lowest. The first transition at that point whose mean Kane energy is 1 eV or more lies 0.34 eV higher.", "Direct absorption that is under 1 per μm, but can still matter in a thick piece, begins at the least direct gap of 5.87 eV.", "Some polarisation reaches 1 per μm at 6.20 eV, and at 6.34 eV all of them do, a spread of 0.14 eV. By axis, it is first reached at 6.20 eV across c and 6.34 eV along c.", "Up to 13 eV, the mean ε₂, smoothed by 0.1 eV, has 5 peaks, of which the lowest in energy and the most prominent are 3.8 at 6.8 eV, 4.1 at 7.6 eV, 4.7 at 9.1 eV and 3.8 at 12.7 eV.", "The onsets share the error of HSE06's gap. In our tests on crystals other than halides to which it gave 4 to 6 eV, HSE06 missed 14 measured band gaps by 0.4 eV on average, nearly always too narrow, and 28 edges of absorption by as much, either way."]}, "run_times": {"this_property": ["HSE06 single point with band energies (16 atoms, 3×3×3 k-mesh, bands at 4 k-points): 10 s on 16 vCPUs (AMD EPYC).", "r²SCAN single point with independent-particle optics (16 atoms, 108 k-points, 131 bands, k·p interpolation between the k-points): 59 s on 4 vCPUs (Intel Xeon).", "r²SCAN single point with independent-particle optics (16 atoms, 108 k-points, 1 k-point for the optics, 50 empty bands): 18 s on 4 vCPUs (Intel Xeon).", "Together these used 7.8 vCPU-minutes."]}}